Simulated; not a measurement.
{"formula": "Nb3CS3", "space_group": "P2_1/m", "property": "relaxed structure and formation energy", "method": {"name": "r²SCAN", "program": "dft", "known_error": "On compounds other than oxides and halides in our tests, it missed measured formation enthalpies by 0.06 eV per atom and volumes by 1.6% on average. Its competing phases and elements may have used any of our builds. Put on one zero, their energies agreed within 0.13 meV per atom in nine of ten, but about one magnetic run in fifty ended in another state."}, "notes": ["A learned potential took the relaxation's first steps, and DFT finished it. No distortion of lower symmetry was looked for, except any that an order of spins or orbitals brings, so the crystal may be unstable against one.", "The hull is built from a list of measured and predicted phases of these elements, in the same method. Most of those were relaxed by a learned potential and then loosely by DFT, which in a few left the potential's cell as it was.", "In our tests the cohesive energies of 22 transition metals missed by 0.4 eV per atom on average, and a compound carries its elements' errors in proportion.", "The states at the Fermi level are averaged over about 0.1 eV.", "A label such as Nb1 counts that element's sites, in the structure's order.", "The formation energy is relative to bcc Nb, graphite and orthorhombic S₈.", "Our list of phases has no other structure of this formula, so none was compared."], "values": {"formation_energy_eV_per_atom": -1.092, "energy_above_hull_meV_per_atom": 49, "cohesive_energy_eV_per_atom": 6.2, "band_gap_eV": 0.0, "states_at_fermi_level_per_eV_per_atom": 0.3, "unenhanced_sommerfeld_coefficient_mJ_per_K2_per_mol_of_atoms": 0.72, "density_g_per_cm3": 5.61, "volume_Å3_per_atom": 16.37, "magnetic_order": "none", "dimensions_of_bonding": 3, "is_polar": false, "nearest_neighbours_Å": {"Nb–C": 2.2, "Nb–S": 2.43}, "neighbours": {"Nb1": "3 C (1 at 2.20 and 2 at 2.21 Å), 3 S (1 at 2.57 and 2 at 2.66 Å) and 5 Nb (1 at 2.87, 2 at 3.05 and 2 at 3.16 Å) [NbC₃S₃ octahedron, angles 78 to 99°]", "Nb2": "1 C at 2.22 Å, 5 S (2 at 2.45, 2 at 2.49 and 1 at 2.78 Å) and 4 Nb (2 at 2.93 and 2 at 3.16 Å) [NbCS₅ octahedron, uneven bonds, angles 80 to 101°]", "Nb3": "2 C at 2.21 Å (99° apart), 4 S (1 at 2.43, 1 at 2.54 and 2 at 2.69 Å) and 3 Nb (1 at 2.87 and 2 at 2.93 Å) [NbC₂S₄ octahedron, uneven bonds, angles 77 to 102°]", "C": "6 Nb (1 at 2.20, 4 at 2.21 and 1 at 2.22 Å)", "S1": "4 Nb (2 at 2.49, 1 at 2.57 and 1 at 2.78 Å)", "S2": "3 Nb (1 at 2.43 and 2 at 2.45 Å)", "S3": "5 Nb (1 at 2.54, 2 at 2.66 and 2 at 2.69 Å)"}, "lowest_mixture_of_other_formulas": [{"formula": "Nb2S3", "space_group": "P6_322", "share_of_atoms": 0.714, "formation_energy_eV_per_atom": -1.341, "structure_is_from": "our own calculations"}, {"formula": "Nb6C5", "space_group": "C2/m", "share_of_atoms": 0.262, "formation_energy_eV_per_atom": -0.699, "structure_is_from": "the Materials Project"}, {"formula": "C", "share_of_atoms": 0.024}], "energy_above_that_mixture_meV_per_atom": 49}, "structure": {"cell": {"a": 7.027, "b": 3.348, "c": 9.741, "beta": 90.43}, "sites": [["Nb", "2e", 0.0882, 0.25, 0.3863], ["Nb", "2e", 0.1338, 0.25, 0.8392], ["Nb", "2e", 0.6807, 0.25, 0.3674], ["C", "2e", 0.1161, 0.25, 0.6114], ["S", "2e", 0.1237, 0.25, 0.1242], ["S", "2e", 0.6177, 0.25, 0.1216], ["S", "2e", 0.6187, 0.25, 0.6238]], "relaxed_in": "r²SCAN", "before_relaxation": {"source": "a calculated one from the Alexandria database", "space_group": "P2_1/m", "cell": {"a": 7.114, "b": 3.328, "c": 9.781, "beta": 90.57}, "sites": [["Nb", "2e", 0.0896, 0.25, 0.3863], ["Nb", "2e", 0.1317, 0.25, 0.8403], ["Nb", "2e", 0.6797, 0.25, 0.3685], ["C", "2e", 0.1166, 0.25, 0.6124], ["S", "2e", 0.126, 0.25, 0.1232], ["S", "2e", 0.6171, 0.25, 0.1222], ["S", "2e", 0.6187, 0.25, 0.6253]]}}, "notes_on_the_results": {"notes": ["Through its 3 C and 3 S, Nb1 shares edges with 10 Nb, and corners with 6 Nb (Nb–C/S–Nb 174 to 179°). Through its 1 C and 5 S, Nb2 shares edges with 8 Nb, and corners with 2 Nb (Nb–C/S–Nb 176 to 178°). Through its 2 C and 4 S, Nb3 shares edges with 10 Nb, and corners with 4 Nb (Nb–C/S–Nb 174 to 179°).", "No lower state came from starting with parallel or opposed spins."]}, "run_times": {"relaxation_and_ground_state": ["The learned potential PET-MAD, first guess at the structure, which DFT may not use (14 atoms): 11 s on 4 vCPUs (Intel Xeon).", "r²SCAN single point, 4 runs (14 atoms): from 13 s (144 k-points, light settings) to 18 s (48 k-points, spin-polarised) on 4 vCPUs (AMD EPYC), summing to 60 s.", "r²SCAN single point, 9 runs: from 8 s (14 atoms, 144 k-points, spin-polarised, light settings) to 31 s (28 atoms, 72 k-points, spin-polarised, light settings) on 16 vCPUs (AMD EPYC), summing to 2.0 min.", "r²SCAN relaxation, 2 runs (14 atoms): 18 s (168 k-points, 8 steps) and 22 s (400 k-points, 6 steps) on 16 vCPUs (AMD EPYC).", "r²SCAN single point with band energies (14 atoms, 192 k-points, bands at 284 k-points): 13 s on 16 vCPUs (AMD EPYC).", "Together these used 51 vCPU-minutes."]}}